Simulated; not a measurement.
{"formula": "ThRhP", "space_group": "P6_3/mmc", "property": "orbital make-up of the electronic states", "method": {"name": "r²SCAN, with Löwdin's projections of the states", "program": "our DFT code", "known_error": "In our tests on 61 crystals, our DFT code and VASP agreed within 0.05 eV on a centre and 1 point on a share nine times in ten, but another choice of orbitals often changes a share by 10 to 60% of itself, and typically moves a centre by 0.1 eV, or by 0.3 for an early metal's d and 0.7 for a metal's p."}, "notes": ["Our DFT code projects the states on free atoms' orbitals, made orthogonal by Löwdin's method, and our own script averages over energy, so counts and shares are approximate.", "A shell's centre is the mean energy of the middle 80% of its filled states, over all its element's atoms, and its marks are the means around their 10% and 90% points. Its count includes its share of the bonds, so a formally empty shell has one too.", "Energies are from the Fermi level, and states are counted down to −12 eV, or −17 for Th 6d and P 3p. A shell may have gaps between its marks, so its centre is a mean and needn't be a level. Weight in a distant band can pull a mark far out, and the centre too.", "Densities of states are of both spins, and are converged to about 5%, except beside narrow peaks and in dips. Those at the Fermi level are averaged over about 0.1 eV, so beside a steep edge they take in its tail.", "The rest of the states lies in shells that aren't named, such as most elements' outer s, or in no orbital, as between the atoms. Most metals' empty p shells aren't projected on, so their neighbours' counts and shares take in part of that weight.", "The d shell of Th is wide enough to take in part of the neighbours' states, so its weight in the filled states and at the Fermi level can be too high.", "The f shell of Th is empty in the free atom, so its count is mixed in from other states, and its weight in the filled states and at the Fermi level depends much on the projection.", "These states are calculated without spin–orbit coupling, which would split Th 5f and Th 6d."], "structure": {"cell": {"a": 4.184, "c": 7.792}, "sites": [["Th", "2a", 0, 0, 0], ["Rh", "2c", "1/3", "2/3", 0.25], ["P", "2d", "1/3", "2/3", 0.75]], "relaxed_in": "r²SCAN", "starting_structure": "a calculated one from the Alexandria database"}, "values": {"filled_shells": {"Th 6d": {"electrons_per_atom": 2.6, "centre_eV": -3.34, "lower_mark_eV": null, "upper_mark_eV": -0.9}, "Th 5f": {"electrons_per_atom": 0.6, "centre_eV": -2.17, "lower_mark_eV": -5.3, "upper_mark_eV": -0.5}, "Rh 4d": {"electrons_per_atom": 8.3, "centre_eV": -3.02, "lower_mark_eV": -5.2, "upper_mark_eV": -1.2}, "P 3p": {"electrons_per_atom": 3.6, "centre_eV": -3.97, "lower_mark_eV": -5.8, "upper_mark_eV": -1.0}}, "states_at_the_fermi_level_per_eV_per_atom": 0.33, "mean_states_per_eV_per_atom_in_ranges_from_the_fermi_level": {"−1.5 to 0 eV": 0.61, "−0.3 to 0 eV": 0.22, "0 to 0.3 eV": 0.64, "0 to 1.5 eV": 0.5}, "shares_at_the_fermi_level_percent": {"Th 6d": 47, "Rh 4d": 15, "Th 5f": 13, "P 3p": 12, "the rest": 12}, "states_at_the_fermi_level_per_eV_per_atom_of_its_element": {"Th 6d": 0.47, "Th 5f": 0.13, "Rh 4d": 0.16, "P 3p": 0.12}}, "ground_state": {"method": "r²SCAN", "program": "our DFT code", "energy_above_hull_meV_per_atom": 0, "magnetic_order": "none"}, "notes_on_the_results": {"notes": ["Part of Th 6d lies far down, among the s bands, which pull its lower mark down to −8.3 eV, so that isn't given as a value.", "Within 1.5 eV of the Fermi level the density of states, per eV and atom and averaged over about 0.1 eV, is highest (1.17) at −0.85 eV. Within 1.5 eV of the Fermi level it is lowest (0.21) at −0.20 eV."]}, "run_times": {"this_property": ["Our DFT code, r²SCAN single point with density of states (6 atoms, 500 k-points, 2,916-point k-mesh for the density of states): 35 s on 4 vCPUs (Intel Xeon)."]}}